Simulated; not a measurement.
{"formula": "KMnPO3F3", "space_group": "P2_1/c", "property": "band gap", "method": {"name": "HSE06, without phonons or spin–orbit coupling", "program": "dft", "known_error": "In our tests on 44 magnetic insulators of 3d metals, HSE06 missed the measured gap, mostly an edge of absorption, by 0.7 eV on average, and was usually too wide."}, "notes": ["The least direct gap is taken within one spin.", "HSE06's band edges were sought on its k-mesh, at points where the ground state's bands lie at or near their edges, and where its own levels pointed to a narrower gap. So a place that symmetry doesn't fix is usually taken from those bands, and is only rough.", "Excitations within a partly filled d shell can absorb light far below this gap.", "Coordinates of k are in the reciprocal axes of the conventional cell.", "The remaining notes are on the crystal's structure and ground state.", "r²SCAN+U can choose the wrong magnetic order, or give one to a crystal that really has none."], "caution": "The crystal's structure or ground state is in some doubt; see the notes after the results.", "values": {"band_gap_eV": 3.33, "gap_type": "indirect", "valence_top_at": "Γ", "conduction_bottom_at": "near k = (0.18, 0.01, 0.29)", "least_direct_gap_eV": 3.38, "least_direct_gap_at": "Γ", "sizes_of_the_largest_moments_within_atomic_spheres_μB": {"Mn": 3.31}}, "structure": {"cell": {"a": 5.415, "b": 12.513, "c": 7.751, "beta": 114.62}, "sites": [["K", "4e", 0.1523, 0.2003, 0.69], ["Mn", "2a", 0, 0, 0], ["Mn", "2d", 0.5, 0, 0.5], ["P", "4e", 0.3712, 0.6075, 0.3141], ["O", "4e", 0.1816, 0.6052, 0.4133], ["O", "4e", 0.3013, 0.5248, 0.1568], ["O", "4e", 0.333, 0.1152, 0.0542], ["F", "4e", 0.1661, 0.5562, 0.7443], ["F", "4e", 0.2931, 0.7186, 0.2071], ["F", "4e", 0.3621, 0.1356, 0.455]], "relaxed_in": "r²SCAN+U (U = 1.7 eV on Mn)", "starting_structure": "a measured one from the Crystallography Open Database"}, "ground_state": {"method": "r²SCAN+U", "program": "dft", "energy_above_hull_meV_per_atom": 0, "band_gap_eV": 1.65, "magnetic_order": "ferromagnetic", "kind_of_order_is_decided_in_this_method": false}, "notes_on_the_results": {"notes": ["Both edges belong to the majority spin.", "The remaining notes are on the crystal's structure and ground state.", "The magnetic order is undecided, since the lowest states are too close to rank with confidence."]}, "run_times": {"this_property": ["HSE06 single point with band energies (36 atoms, 18 k-points, bands at 7 k-points, spin-polarised): 3.5 min on 16 vCPUs (AMD EPYC)."]}}